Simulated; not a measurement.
{"formula": "PtCu2Au", "space_group": "P4/mmm", "property": "orbital make-up of the electronic states", "method": {"name": "r²SCAN, with Löwdin's projections of the states", "program": "our DFT code", "known_error": "In our tests on 61 crystals, our DFT code and VASP agreed within 0.05 eV on a centre and 1 point on a share nine times in ten, but another choice of orbitals often changes a share by 10 to 60% of itself, and typically moves a centre by 0.1 eV, or by 0.3 for an early metal's d and 0.7 for a metal's p."}, "notes": ["Our DFT code projects the states on free atoms' orbitals, made orthogonal by Löwdin's method, and our own script averages over energy, so counts and shares are approximate.", "A shell's centre is the mean energy of the middle 80% of its filled states, over all its element's atoms, and its marks are the means around their 10% and 90% points. Its count includes its share of the bonds, so a formally empty shell has one too.", "Energies are from the Fermi level, and states are counted down to −12 eV. A shell may have gaps between its marks, so its centre is a mean and needn't be a level. Weight in a distant band can pull a mark far out, and the centre too.", "Densities of states are of both spins, and are converged to about 5%, except beside narrow peaks and in dips. Those at the Fermi level are averaged over about 0.1 eV, so beside a steep edge they take in its tail.", "These states are calculated without spin–orbit coupling, which would split Au 5d and Pt 5d."], "caution": "Some of these results are doubtful; see the notes after them.", "structure": {"cell": {"a": 2.811, "c": 7.064}, "sites": [["Pt", "1a", 0, 0, 0], ["Cu", "2h", 0.5, 0.5, 0.2416], ["Au", "1b", 0, 0, 0.5]], "relaxed_in": "r²SCAN", "starting_structure": "a calculated one from the Alexandria database"}, "values": {"filled_shells": {"Pt 5d": {"electrons_per_atom": 9.2, "centre_eV": -3.03, "lower_mark_eV": -5.3, "upper_mark_eV": -0.7}, "Cu 3d": {"electrons_per_atom": 9.8, "centre_eV": -2.4, "lower_mark_eV": -4.3, "upper_mark_eV": -1.2}, "Au 5d": {"electrons_per_atom": 9.7, "centre_eV": -4.78, "lower_mark_eV": -6.5, "upper_mark_eV": -2.2}}, "states_at_the_fermi_level_per_eV_per_atom": 0.32, "mean_states_per_eV_per_atom_in_ranges_from_the_fermi_level": {"−1.5 to 0 eV": 1.09, "−0.3 to 0 eV": 0.36, "0 to 0.3 eV": 0.3, "0 to 1.5 eV": 0.26}, "shares_at_the_fermi_level_percent": {"Pt 5d": 31, "Cu 3d": 24, "Au 5d": 4, "the rest": 41}, "states_at_the_fermi_level_per_eV_per_atom_of_its_element": {"Pt 5d": 0.39, "Cu 3d": 0.15, "Au 5d": 0.054}}, "ground_state": {"method": "r²SCAN", "program": "our DFT code", "energy_above_hull_meV_per_atom": 0, "magnetic_order": "none"}, "notes_on_the_results": {"notes": ["Within 1.5 eV of the Fermi level the density of states, per eV and atom and averaged over about 0.1 eV, is highest (1.88) at the lower end of that range. Within 1.5 eV of the Fermi level it is lowest (0.22) at +1.05 eV.", "The rest of the states lies in shells that aren't named, such as most elements' outer s, or in no orbital, as between the atoms. At the Fermi level it is so large that the named shells are a poor description. Most metals' empty p shells aren't projected on, so their neighbours' counts and shares take in part of that weight."]}, "run_times": {"this_property": ["Our DFT code, r²SCAN single point with density of states (4 atoms, 845 k-points, 5,290-point k-mesh for the density of states): 28 s on 4 vCPUs (AMD EPYC)."]}}